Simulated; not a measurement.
{"formula": "C11H12N4S2", "space_group": "P-1", "property": "orbital make-up of the electronic states", "method": {"name": "r²SCAN+rVV10, with Löwdin's projections of the states", "program": "our DFT code", "known_error": "In our tests on 61 crystals, our DFT code and VASP agreed within 0.05 eV on a centre and 1 point on a share nine times in ten, but another choice of orbitals often changes a share by 10 to 60% of itself, and typically moves a centre by 0.1 eV, or by 0.3 for an early metal's d and 0.7 for a metal's p."}, "notes": ["Our DFT code projects the states on free atoms' orbitals, made orthogonal by Löwdin's method, and our own script averages over energy, so counts and shares are approximate.", "A shell's centre is the mean energy of the middle 80% of its filled states, over all its element's atoms, and its marks are the means around their 10% and 90% points. Its count includes its share of the bonds, so a formally empty shell has one too.", "Energies are from the valence-band top, and states are counted down to −12 eV. A shell may have gaps between its marks, so its centre is a mean and needn't be a level. Weight in a distant band can pull a mark far out, and the centre too.", "The shares of the highest filled and the lowest empty state are means over any states that are degenerate with them. Those within 0.3 eV can differ, since a flatter band nearby can outweigh that state.", "The rest of the states lies in shells that aren't named, such as most elements' outer s, or in no orbital, as between the atoms.", "The remaining notes are on the crystal's structure and ground state.", "In a crystal of molecules, the gap in r²SCAN+rVV10 was typically 35 to 45% narrower than by G₀W₀ in our tests."], "caution": "Some of these results are doubtful; see the notes after them.", "values": {"filled_shells": {"C 2p": {"electrons_per_atom": 2.8, "centre_eV": -5.55, "lower_mark_eV": -9.8, "upper_mark_eV": -2.0}, "H 1s": {"electrons_per_atom": 0.7, "centre_eV": -6.29, "lower_mark_eV": -10.3, "upper_mark_eV": -3.4}, "N 2p": {"electrons_per_atom": 3.2, "centre_eV": -5.62, "lower_mark_eV": -10.4, "upper_mark_eV": -1.6}, "S 3p": {"electrons_per_atom": 4.1, "centre_eV": -2.38, "lower_mark_eV": -6.1, "upper_mark_eV": -0.3}}, "shares_within_0.3_eV_of_the_valence_band_top_percent": {"S 3p": 51, "C 2p": 29, "N 2p": 16, "H 1s": 2, "the rest": 1}, "shares_within_0.3_eV_of_the_conduction_band_bottom_percent": {"C 2p": 65, "N 2p": 21, "S 3p": 8, "H 1s": 1, "the rest": 4}, "shares_of_the_highest_filled_state_percent": {"S 3p": 55, "C 2p": 24, "N 2p": 18, "H 1s": 2, "the rest": 2}, "shares_of_the_lowest_empty_state_percent": {"C 2p": 66, "N 2p": 20, "S 3p": 8, "H 1s": 2, "the rest": 5}}, "structure": {"cell": {"a": 7.522, "b": 9.583, "c": 9.315, "alpha": 75.97, "beta": 71.97, "gamma": 68.54}, "sites": [["C", "2i", 0.0391, 0.0837, 0.2355], ["C", "2i", 0.0754, 0.6886, 0.5642], ["C", "2i", 0.0594, 0.8323, 0.1844], ["C", "2i", 0.1233, 0.9597, 0.1476], ["C", "2i", 0.1427, 0.7194, 0.0928], ["C", "2i", 0.2754, 0.9694, 0.0163], ["C", "2i", 0.2669, 0.4686, 0.9028], ["C", "2i", 0.294, 0.7306, 0.9612], ["C", "2i", 0.3364, 0.7698, 0.4559], ["C", "2i", 0.3611, 0.8566, 0.9252], ["C", "2i", 0.4629, 0.8662, 0.4187], ["H", "2i", 0.0575, 0.1768, 0.714], ["H", "2i", 0.0888, 0.1824, 0.1871], ["H", "2i", 0.0917, 0.6215, 0.125], ["H", "2i", 0.1152, 0.5264, 0.8937], ["H", "2i", 0.201, 0.511, 0.4325], ["H", "2i", 0.2722, 0.4151, 0.0197], ["H", "2i", 0.3251, 0.0681, 0.9862], ["H", "2i", 0.339, 0.384, 0.8258], ["H", "2i", 0.3762, 0.9853, 0.3974], ["H", "2i", 0.4186, 0.166, 0.6817], ["H", "2i", 0.4786, 0.8654, 0.8239], ["H", "2i", 0.5283, 0.8521, 0.5131], ["N", "2i", 0.0874, 0.9223, 0.6349], ["N", "2i", 0.1567, 0.798, 0.5611], ["N", "2i", 0.2159, 0.5999, 0.4659], ["N", "2i", 0.3751, 0.6485, 0.3973], ["S", "2i", 0.148, 0.3297, 0.3433], ["S", "2i", 0.4074, 0.598, 0.8345]], "relaxed_in": "r²SCAN+rVV10", "starting_structure": "a measured one from the Crystallography Open Database"}, "ground_state": {"method": "r²SCAN+rVV10", "program": "our DFT code", "energy_above_hull_meV_per_atom": 237, "magnetic_order": "none"}, "notes_on_the_results": {"notes": ["What a shell has below the lowest energy that is counted, as in the 2s bands of N, O and F, is left out, so its count can be short. That limit may run through a band here, so the marks and centres of H 1s and N 2p may depend on it.", "The remaining notes are on the crystal's structure and ground state.", "Its volume ends 6% smaller than in the measured structure from which it began. The calculation leaves out thermal and zero-point expansion."]}, "run_times": {"this_property": ["Our DFT code, r²SCAN+rVV10 single point with density of states (58 atoms, 36 k-points, 392-point k-mesh for the density of states): 2.4 min on 16 vCPUs (AMD EPYC)."]}}